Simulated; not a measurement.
{"material": "amorphous SiO₂/largely crystalline HfO₂ with an oxide layer of 75% P and 25% Y", "family": "dipole layers between amorphous silica and largely crystalline hafnia", "design": {"dopant": "P", "codopant": "Y", "share": 25}, "added_cations_1e14_per_cm2": {"P": 5.44, "Y": 1.81}, "method": "Learned potentials made this structure. NEP89 quenched the two films, and PET-MAD relaxed them, and then, with every mass set to 25 u, melted the middle of the stack at 5000 K, held it at 3200 K for 4.5 ps, cooled it to 1400 K in 9 ps and then to 100 K, and relaxed it. r²SCAN at 500 eV (PAW, Γ point, dipole correction) then relaxed it for up to 12 steps, towards 0.12 eV/Å. Atoms tagged 0 stayed where the potentials put them, and those tagged 2 moved as one body. The undoped stacks' and crystalline oxides' values were calculated beforehand in the DFT code, with the same PAW files. A threshold shift is the vacuum step of a blank, which is the same stack with a layer of HfO₂, less this stack's. Each film's order is measured by the strongest Bragg peak of its outermost 12 cations, which is 1 in a perfect crystal. With only that many atoms, even a glass has a sizeable peak by chance. They are mostly atoms that are held during the melt, so either film can be less ordered nearer the layer. A cell counts only if a chain of bonds to oxygen joins the silica to the hafnia. By our own rule, a bond is within 1.25 times the sum of two covalent radii, or 3.1 Å for Ag, Cd, Hg, Tl, Pb, Bi and Po. This test wasn't applied to the blank's cells, or to those of the check against measurements. In trials with P alone, no chain of bonds joined the silica to the hafnia in 3 of 16 cells. The shift of such a cell is that of two separate faces with the oxide between them, and not of a bonded gate stack.", "check_against_measurements": "This method missed its check: for six elements, differences between mean shifts were 0.32 V off, where 0.25 was allowed and predicting no change gives 0.44. That supports a large change's direction, and not its size. The other quantities are unchecked. No measured shift was compared for P. Measured with Y alone, in other stacks: −0.14 V for 0.1 nm of its oxide, and −0.22 V for 0.7 nm (Zheng et al., IEEE Transactions on Electron Devices, 2022).", "limits": "There is no silicon channel, gate metal or fixed charge, and the layer was put at the interface by hand. The potentials have no explicit long-range electrostatics. PET-MAD's energies favour large dipoles more than r²SCAN's do, so it probably exaggerates differences between layers. The slab's free faces can set its gap. The melt's height is fixed by an assumed volume for each oxide, which the added thickness mostly repeats.", "zero_of_the_shifts": "The blank only adds HfO₂ to HfO₂, which should shift nothing, yet its vacuum step lies 0.26 ± 0.05 V from that of the stack with no layer, for an unknown cause. So the zero of these shifts is unsure by about that much, and those from the blank were mostly more negative than the measured ones.", "threshold_shift_of_all_cells_V": {"mean": -0.42, "standard_error": 0.111, "cells": 114, "mean_from_the_stack_with_no_layer": -0.139}, "r2SCAN": {"vacuum_step_hafnia_less_silica_eV": -1.233, "slab_gap_eV": 4.248, "highest_filled_state_shares": {"O": 0.95, "Si": 0.0, "Hf": 0.05, "P": 0.0, "Y": 0.0}, "lowest_empty_state_shares": {"O": 0.42, "Si": 0.0, "Hf": 0.58, "P": 0.0, "Y": 0.0}, "threshold_shift_V": -0.407, "largest_force_left_eV_per_angstrom": 0.086, "dopants": {"P": {"effective_coordination_number": 3.72, "oxygen_bond_angstrom": 1.536, "share_of_its_oxygens_on_Si": 0.05, "share_of_its_oxygens_on_Hf": 0.48}, "Y": {"effective_coordination_number": 5.04, "oxygen_bond_angstrom": 2.258, "share_of_its_oxygens_on_Si": 0.09, "share_of_its_oxygens_on_Hf": 0.36}}, "strongest_Bragg_peak_of_the_outermost": {"Hf": 1.0, "Si": 0.58}, "fewest_bonds_to_cut_to_part_the_films": 2, "Si_O_Si_bridges": 47, "oxygens_on_one_Si": 2, "O_O_bonds": 0}, "HSE06_on_that_structure": {"vacuum_step_hafnia_less_silica_eV": -1.308, "slab_gap_eV": 5.322}, "structure_from_the_learned_potentials": {"cell_angstrom": [10.5, 10.5, 30.0], "elements": "O O Si O Si O Si O O O O Si O Si O O Si O O O O O O Si O O O O Si O O O Si Si Si O O Si O O Si O Si O O Si Si O O Si O Si Si O Si Si O O O O O O O O O O O Si O O Si Si O O Hf Hf O O O Hf Hf O O O O Hf Hf O Hf O Hf Hf O O O O O O O Hf Hf O O O O O O O O O Hf Hf O O O Hf Hf O O Hf O Hf O O O O Hf O Hf Hf O Hf Hf O O O O O Hf O Hf O O O P O P O Y O O O O O P O O P O O Y O P P O O O O O O", "tags": "00001100111011010101000000110000100001011011001110101111010001100100101011122122111212212221211121221111211112211212122221222111222112221212122111111111111111111111111111", "positions_angstrom": [[2.664, 7.051, 7.392], [5.564, 3.476, 7.864], [6.219, 0.589, 6.894], [2.446, 10.055, 8.804], [4.221, 4.072, 11.719], [8.091, 10.063, 10.236], [6.163, 3.412, 6.363], [1.375, 8.033, 5.36], [7.345, 8.875, 13.537], [6.678, 6.589, 10.008], [9.868, 8.338, 11.612], [8.824, 4.387, 7.181], [4.845, 5.598, 11.801], [6.223, 1.836, 12.064], [7.292, 1.156, 8.006], [0.568, 5.684, 11.305], [5.41, 6.345, 5.87], [4.106, 7.081, 9.757], [6.736, 7.254, 5.56], [0.172, 10.17, 9.93], [0.376, 8.959, 7.611], [8.032, 5.595, 7.861], [9.531, 3.603, 8.422], [0.558, 3.048, 8.444], [3.46, 4.846, 8.442], [6.916, 9.828, 6.159], [5.126, 2.963, 12.559], [6.302, 1.544, 10.449], [0.179, 8.973, 6.013], [4.008, 6.889, 5.176], [3.392, 2.081, 8.464], [5.607, 4.732, 5.546], [1.044, 4.095, 11.354], [7.649, 8.38, 6.351], [3.836, 6.4, 8.319], [9.908, 4.815, 6.041], [5.872, 1.86, 5.897], [9.541, 9.856, 11.03], [5.21, 6.528, 7.468], [1.206, 7.791, 9.815], [9.182, 2.082, 11.775], [7.77, 8.082, 7.962], [5.302, 6.866, 10.843], [9.27, 6.735, 9.729], [9.162, 8.438, 5.714], [3.307, 0.58, 7.842], [7.878, 6.782, 8.926], [9.651, 0.55, 12.147], [10.332, 3.223, 12.132], [0.934, 4.253, 5.935], [2.582, 4.047, 11.973], [4.21, 3.451, 8.728], [7.614, 1.042, 9.619], [5.819, 0.361, 12.642], [1.099, 9.218, 9.022], [5.992, 9.267, 12.851], [0.987, 2.714, 5.314], [4.551, 3.518, 10.265], [1.383, 4.032, 7.465], [1.86, 5.415, 5.302], [4.829, 0.07, 7.59], [1.142, 3.294, 9.933], [8.822, 2.014, 10.178], [2.594, 0.757, 6.386], [7.766, 3.491, 6.382], [7.736, 2.331, 12.528], [0.278, 0.039, 5.506], [2.464, 6.873, 5.772], [5.53, 8.232, 11.701], [0.528, 1.597, 7.695], [0.01, 7.101, 10.675], [1.073, 1.298, 6.165], [4.982, 3.478, 20.996], [10.111, 6.985, 21.213], [9.441, 5.108, 20.426], [2.449, 8.664, 24.404], [0.979, 8.667, 23.01], [1.014, 5.221, 19.644], [8.95, 8.675, 22.803], [2.451, 1.662, 24.403], [9.032, 8.556, 20.584], [8.602, 9.884, 19.037], [10.423, 10.154, 21.167], [1.303, 10.415, 24.824], [8.719, 10.371, 16.519], [2.45, 5.16, 24.401], [10.367, 3.413, 23.288], [3.81, 1.053, 18.703], [7.704, 5.166, 24.388], [3.748, 6.913, 24.773], [5.113, 6.914, 23.298], [3.924, 1.654, 20.616], [3.747, 10.413, 24.778], [0.246, 1.399, 18.768], [10.205, 8.219, 17.154], [3.846, 9.058, 16.461], [8.95, 1.664, 22.806], [5.794, 9.396, 18.615], [0.982, 5.163, 23.005], [5.111, 10.414, 23.3], [5.744, 5.023, 19.937], [1.213, 9.226, 18.995], [3.631, 5.258, 19.116], [2.215, 6.979, 21.296], [3.696, 8.668, 22.818], [7.502, 5.214, 20.584], [1.736, 3.729, 17.054], [6.574, 4.35, 18.138], [4.64, 9.051, 14.05], [6.225, 8.666, 23.004], [5.114, 3.413, 23.297], [1.948, 5.387, 17.876], [10.231, 3.375, 21.208], [6.228, 1.662, 23.011], [1.448, 5.244, 14.527], [10.369, 6.915, 23.286], [1.862, 8.864, 20.92], [9.0, 6.918, 24.756], [6.557, 10.412, 24.822], [7.702, 8.666, 24.389], [8.953, 5.166, 22.803], [5.4, 8.687, 20.423], [1.303, 3.414, 24.824], [8.999, 10.417, 24.766], [3.699, 1.661, 22.817], [3.488, 8.679, 19.651], [10.246, 10.201, 17.874], [2.33, 2.981, 20.682], [7.705, 1.663, 24.393], [10.365, 10.417, 23.29], [3.748, 3.41, 24.773], [3.055, 9.878, 18.113], [0.711, 1.696, 20.615], [6.228, 5.166, 23.003], [6.558, 3.418, 24.819], [1.306, 6.912, 24.819], [7.238, 8.106, 20.659], [8.998, 3.416, 24.759], [2.665, 5.148, 20.884], [3.699, 5.16, 22.817], [7.126, 0.066, 17.723], [0.981, 1.666, 23.008], [6.559, 6.916, 24.817], [5.125, 0.035, 21.189], [1.49, 6.697, 14.958], [1.494, 10.498, 16.623], [7.828, 3.461, 17.866], [8.465, 3.483, 16.476], [0.147, 3.726, 15.723], [2.534, 10.244, 14.395], [2.349, 0.38, 20.941], [8.93, 3.817, 18.871], [8.302, 6.907, 16.459], [5.034, 6.673, 21.003], [1.196, 0.311, 15.104], [0.172, 7.343, 14.657], [2.912, 9.162, 12.131], [3.032, 9.0, 13.566], [6.081, 10.041, 15.96], [2.119, 6.806, 16.364], [8.881, 8.609, 15.036], [10.393, 5.675, 17.15], [5.18, 8.818, 15.759], [9.458, 6.888, 17.427], [9.118, 6.871, 18.941], [1.063, 1.793, 14.911], [0.063, 9.999, 14.592], [2.595, 7.608, 14.114], [5.756, 7.485, 15.748], [7.274, 1.999, 18.137]]}, "structure_after_r2SCAN": {"cell_angstrom": [10.5, 10.5, 30.0], "elements": "O O Si O Si O Si O O O O Si O Si O O Si O O O O O O Si O O O O Si O O O Si Si Si O O Si O O Si O Si O O Si Si O O Si O Si Si O Si Si O O O O O O O O O O O Si O O Si Si O O Hf Hf O O O Hf Hf O O O O Hf Hf O Hf O Hf Hf O O O O O O O Hf Hf O O O O O O O O O Hf Hf O O O Hf Hf O O Hf O Hf O O O O Hf O Hf Hf O Hf Hf O O O O O Hf O Hf O O O P O P O Y O O O O O P O O P O O Y O P P O O O O O O", "tags": "00001100111011010101000000110000100001011011001110101111010001100100101011122122111212212221211121221111211112211212122221222111222112221212122111111111111111111111111111", "positions_angstrom": [[2.664, 7.051, 7.392], [5.564, 3.476, 7.864], [6.219, 0.589, 6.894], [2.446, 10.055, 8.804], [4.199, 4.051, 11.723], [8.09, 10.05, 10.226], [6.163, 3.412, 6.363], [1.375, 8.033, 5.36], [7.272, 8.813, 13.545], [6.66, 6.587, 10.006], [9.863, 8.339, 11.609], [8.824, 4.387, 7.181], [4.832, 5.574, 11.796], [6.178, 1.79, 12.073], [7.292, 1.156, 8.006], [0.546, 5.672, 11.294], [5.41, 6.345, 5.87], [4.091, 7.076, 9.757], [6.736, 7.254, 5.56], [0.168, 10.175, 9.929], [0.376, 8.959, 7.611], [8.032, 5.595, 7.861], [9.531, 3.603, 8.422], [0.558, 3.048, 8.444], [3.46, 4.846, 8.442], [6.916, 9.828, 6.159], [5.084, 2.924, 12.557], [6.269, 1.485, 10.462], [0.179, 8.973, 6.013], [4.008, 6.889, 5.176], [3.392, 2.081, 8.464], [5.607, 4.732, 5.546], [1.018, 4.086, 11.358], [7.649, 8.38, 6.351], [3.836, 6.4, 8.319], [9.908, 4.815, 6.041], [5.872, 1.86, 5.897], [9.537, 9.851, 11.026], [5.21, 6.528, 7.468], [1.193, 7.789, 9.81], [9.145, 2.07, 11.776], [7.77, 8.082, 7.962], [5.281, 6.848, 10.848], [9.251, 6.738, 9.737], [9.162, 8.438, 5.714], [3.307, 0.58, 7.842], [7.866, 6.78, 8.929], [9.631, 0.544, 12.144], [10.295, 3.214, 12.125], [0.934, 4.253, 5.935], [2.558, 4.034, 11.971], [4.21, 3.451, 8.728], [7.592, 1.023, 9.624], [5.764, 0.327, 12.682], [1.095, 9.22, 9.025], [5.916, 9.226, 12.882], [0.987, 2.714, 5.314], [4.543, 3.512, 10.266], [1.383, 4.032, 7.465], [1.86, 5.415, 5.302], [4.829, 0.07, 7.59], [1.127, 3.283, 9.937], [8.781, 2.014, 10.182], [2.594, 0.757, 6.386], [7.766, 3.491, 6.382], [7.694, 2.29, 12.534], [0.278, 0.039, 5.506], [2.464, 6.873, 5.772], [5.466, 8.21, 11.712], [0.528, 1.597, 7.695], [-0.002, 7.099, 10.675], [1.073, 1.298, 6.165], [4.815, 3.446, 21.079], [9.902, 6.941, 21.298], [9.251, 5.061, 20.494], [2.237, 8.624, 24.487], [0.767, 8.627, 23.093], [0.815, 5.206, 19.715], [8.738, 8.635, 22.886], [2.239, 1.622, 24.486], [8.856, 8.518, 20.65], [8.488, 9.816, 19.049], [10.226, 10.112, 21.234], [1.092, 10.375, 24.908], [8.647, 10.428, 16.573], [2.238, 5.12, 24.484], [10.155, 3.373, 23.371], [3.596, 1.065, 18.812], [7.492, 5.126, 24.471], [3.536, 6.873, 24.857], [4.901, 6.874, 23.381], [3.728, 1.636, 20.716], [3.535, 10.373, 24.862], [0.06, 1.396, 18.875], [10.102, 8.222, 17.228], [3.8, 9.069, 16.488], [8.738, 1.624, 22.889], [5.476, 9.492, 18.688], [0.77, 5.123, 23.088], [4.899, 10.374, 23.384], [5.552, 4.981, 19.999], [1.132, 9.261, 19.041], [3.43, 5.256, 19.188], [2.01, 6.952, 21.412], [3.484, 8.628, 22.901], [7.312, 5.271, 20.602], [1.539, 3.737, 17.115], [6.391, 4.236, 18.219], [4.576, 8.978, 14.096], [6.014, 8.626, 23.088], [4.902, 3.373, 23.381], [1.755, 5.385, 17.944], [10.031, 3.34, 21.293], [6.016, 1.622, 23.094], [1.322, 5.254, 14.564], [10.157, 6.875, 23.37], [1.675, 8.843, 20.988], [8.789, 6.878, 24.839], [6.346, 10.372, 24.906], [7.491, 8.626, 24.473], [8.742, 5.126, 22.886], [5.196, 8.672, 20.529], [1.091, 3.374, 24.908], [8.787, 10.377, 24.849], [3.488, 1.621, 22.9], [3.315, 8.596, 19.76], [10.186, 10.219, 17.911], [2.14, 2.954, 20.781], [7.493, 1.623, 24.477], [10.153, 10.377, 23.374], [3.536, 3.37, 24.857], [3.056, 9.828, 18.201], [0.529, 1.666, 20.717], [6.016, 5.126, 23.087], [6.346, 3.378, 24.902], [1.094, 6.872, 24.902], [7.045, 8.14, 20.641], [8.786, 3.376, 24.842], [2.46, 5.139, 20.961], [3.488, 5.12, 22.9], [7.038, -0.039, 17.794], [0.77, 1.626, 23.092], [6.348, 6.876, 24.9], [4.925, 0.008, 21.288], [1.333, 6.702, 15.015], [1.452, 10.516, 16.687], [7.666, 3.389, 17.931], [8.319, 3.466, 16.552], [-0.012, 3.726, 15.753], [2.499, 10.285, 14.447], [2.167, 0.346, 21.061], [8.738, 3.751, 18.964], [8.11, 7.021, 16.569], [4.852, 6.642, 21.093], [1.149, 0.316, 15.168], [-0.005, 7.308, 14.724], [2.86, 9.179, 12.191], [2.952, 9.008, 13.626], [6.212, 9.545, 16.035], [1.953, 6.805, 16.424], [8.76, 8.669, 15.103], [10.191, 5.682, 17.191], [5.064, 8.55, 15.807], [9.302, 6.925, 17.493], [8.989, 6.883, 19.011], [0.959, 1.794, 14.971], [0.04, 9.964, 14.666], [2.423, 7.656, 14.182], [5.318, 7.123, 15.768], [7.149, 1.902, 18.151]]}, "notes_on_the_results": {"note": "This is one small cell. Its step scatters from cell to cell by 0.6 to 1.2 V, depending on the layer, so only the mean of many is a prediction. A state's shares are as the DFT code divides it among the atoms, and another division would give other shares. In 26 of the 114 cells in the mean, cutting 3 bonds or fewer would part the two films. The other 88 have a mean shift of −0.44 ± 0.13 V."}, "run_times": ["melt and quench of 2 cells with the learned potential PET-MAD, 64 runs (170 atoms): 2,610 to 5,539 s each on 4 vCPUs (AMD EPYC, Intel Xeon).", "r²SCAN relaxation, 128 runs (170 atoms): 126 to 662 s each on 16 vCPUs (AMD EPYC, Intel Xeon).", "HSE06 single point, 3 runs (170 atoms): 481 to 887 s each on 16 vCPUs (AMD EPYC, Intel Xeon)."]}